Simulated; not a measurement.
{"formula": "Nb2Be17", "space_group": "R-3m", "property": "Bader charges", "method": {"name": "r²SCAN, with Bader's analysis of the density", "program": "our DFT code", "known_error": "In our tests on over 100 crystals, our DFT code's and VASP's mean charges of an element differed by 0.01 e in the median, and by about 0.3 e at most, in perchlorates, where our DFT code's match a calculation with all the electrons."}, "notes": ["A Bader charge is not an oxidation state: in a salt it's usually smaller, and in an alloy it also counts how the atoms share the space.", "Our own script averages the atoms' charges, and gives any maximum of the density on a bond between two like atoms of a non-metal or metalloid to those atoms.", "Electrons between the atoms, as in an electride, count as an atom's unless the density has a maximum there."], "caution": "Some of these results are doubtful; see the notes after them.", "values": {"mean_charges_e": {"Nb": 0.71, "Be": null}, "mean_basin_volumes_Å3": {"Nb": 15.5, "Be": 4.1}, "electrons_outside_the_atoms_per_formula_unit": null}, "structure": {"cell": {"a": 7.368, "c": 10.727}, "sites": [["Nb", "6c", 0, 0, 0.34], ["Be", "6c", 0, 0, 0.0989], ["Be", "9d", 0.5, 0, 0.5], ["Be", "18f", 0.2943, 0, 0], ["Be", "18h", 0.1641, 0.8359, 0.489]], "relaxed_in": "r²SCAN", "starting_structure": "a calculated one from the Materials Project"}, "ground_state": {"method": "r²SCAN", "program": "our DFT code", "energy_above_hull_meV_per_atom": 0, "magnetic_order": "none"}, "notes_on_the_results": {"notes": ["The density has maxima away from the nuclei, whose 18.19 electrons per formula unit belong to no atom.", "Some are so faint that a small change of the density could remove them. Be has +0.99 e with them and about −0.08 without, so its charge is not settled.", "The basins leave out 40% of the cell, where the density is under 0.001 electrons per bohr³ or belongs to no atom."]}, "run_times": {"this_property": ["Our DFT code, r²SCAN single point with Bader charges (19 atoms, 9×9×9 k-mesh): 53 s on 16 vCPUs (AMD EPYC)."]}}